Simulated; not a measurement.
{"formula": "SrFeSbO5", "space_group": "C2/c", "property": "electronic permittivity and Born charges", "method": {"name": "HSE06 perturbation theory, with the ions held, on the structure from r²SCAN+U (U = 2.5 eV on Fe), in its magnetic order", "program": "dft", "known_error": "In our tests of HSE06 on 15 magnetic insulators, beside four in which it gave no value or didn't finish, the electronic permittivity was typically 6% from the measured one, and no crystal's mean error was much over 10%, except in two compounds of Eu, whose values were 20 and 51% too high."}, "notes": ["The indices and the reflectance, at normal incidence, hold well below the gap and above the vibrations, and the polarisability is by Clausius and Mossotti's relation. A single permittivity is a mean over directions, and the single index and the reflectance follow from the mean electronic permittivity. The principal indices are listed lowest first, and the birefringence is their spread.", "Tensors have x along a and y in the plane of a and b, and a Born tensor is that of the atom at its site's listed position, with a row for each direction of the field. An element's sites are numbered in the structure's order.", "The structure's stability wasn't tested in HSE06.", "The values leave out spin–orbit coupling.", "The remaining notes are on the crystal's structure and ground state.", "In our tests on oxides, the gap in r²SCAN with a U missed measured ones by 0.5 eV on average, and was about as often too wide as too narrow.", "r²SCAN+U can choose the wrong magnetic order, or give one to a crystal that really has none."], "values": {"electronic_permittivity": 3.7, "refractive_index": 1.92, "principal_refractive_indices": [1.866, 1.932, 1.973], "birefringence": 0.107, "reflectance_below_the_gap": 0.1, "electronic_polarisability_Å3_per_formula_unit": 12.4, "electronic_permittivity_tensor": [[3.59, 0, 0.12], [0, 3.89, 0], [0.12, 0, 3.63]], "born_charges_e": [{"site": "Sr", "mean": 2.51, "tensor": [[2.52, 0, 0.14], [0, 2.74, 0], [0.09, 0, 2.28]]}, {"site": "Fe", "mean": 2.98, "tensor": [[2.66, 0, 0.46], [0, 3.41, 0], [-0.16, 0, 2.87]]}, {"site": "Sb", "mean": 5.27, "tensor": [[5.09, 0.53, -0.29], [0.7, 5.25, -0.1], [0.61, 0.04, 5.46]]}, {"site": "O1", "mean": -2.19, "tensor": [[-1.69, 0, 0.75], [0, -1.95, 0], [0.58, 0, -2.93]]}, {"site": "O2", "mean": -2.13, "tensor": [[-1.85, 0.38, 0.24], [0.45, -2.56, -0.66], [0.19, -0.62, -1.98]]}, {"site": "O3", "mean": -2.16, "tensor": [[-2.44, -0.74, -0.77], [-0.68, -2.16, -0.45], [-0.75, -0.45, -1.86]]}]}, "structure": {"cell": {"a": 6.887, "b": 9.395, "c": 7.4, "beta": 113.45}, "sites": [["Sr", "4e", 0, 0.3328, 0.25], ["Fe", "4e", 0, 0.6869, 0.25], ["Sb", "4a", 0, 0, 0], ["O", "4e", 0, 0.0696, 0.25], ["O", "8f", 0.0979, 0.1963, 0.5974], ["O", "8f", 0.1994, 0.4416, 0.9185]], "relaxed_in": "r²SCAN+U (U = 2.5 eV on Fe)", "starting_structure": "a calculated one from the Alexandria database"}, "ground_state": {"method": "r²SCAN+U", "program": "dft", "energy_above_hull_meV_per_atom": 18, "magnetic_order": "antiferromagnetic"}, "run_times": {"this_property": ["HSE06 single point (32 atoms, 12 k-points, spin-polarised): 39 s on 16 vCPUs (AMD EPYC).", "HSE06 DFPT permittivity and Born charges with their ground state (32 atoms, 12 k-points, further k-points of its own for the field's response, spin-polarised): 6.0 min on 32 vCPUs (AMD EPYC).", "Together these used 3.4 vCPU-hours."]}}